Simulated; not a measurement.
{"formula": "Ca2Ge", "space_group": "Fm-3m", "property": "point defect", "of": {"defect": "Na on Ca's site"}, "method": {"name": "r²SCAN supercell at one k-point, searched from several starting structures in PBEsol, corrected for its size, and set against HSE06's band edges", "program": "VASP 6.6.1, with our DFT code for the band edges and the permittivity, and pydefect 0.10.1 for the correction", "known_error": "Twenty-four acceptors' levels were 0.26 eV from measured ones on average, and mostly too deep, and localised holes were up to 0.8 eV too deep; formation energies were 0.5 eV off for Schottky and Frenkel pairs, nearly all in halides, and a like calculation of neutral oxygen vacancies was 0.8 eV off."}, "notes": ["Charges from +1 to −1 were calculated, in a supercell of 48 atoms whose images lie 12.4 Å apart. There, at one mean-value k-point, away from Γ, VASP relaxed eight defect structures with PBEsol, and then, with r²SCAN, the best at each charge that the defect held. A relaxation stops, often at its first step in the second functional, once it is predicted to gain under 4 meV more in the first or 8 meV in the second, and that gain is counted. One that runs out of steps may have up to 50 meV left. The size correction (after Kumagai and Oba) uses a static permittivity of 15.9.", "Only the nearest neighbours are listed, so longer bonds may be left out."], "caution": "Some of these results are doubtful; see the notes after them.", "structure": {"cell": {"a": 7.172}, "sites": [["Ca", "8c", 0.25, 0.25, 0.25], ["Ge", "4a", 0, 0, 0]], "relaxed_in": "r²SCAN", "starting_structure": "a calculated one from the Materials Project"}, "values": {"host_band_gap_eV": 1.03, "stable_charges": [0, -1], "further_charges_may_be_stable": true, "transition_levels": [{"charges": "0/-1", "above_valence_band_eV": 0.37, "below_conduction_band_eV": 0.66, "kind": "hole localised at the defect"}], "formation_energy_with_fermi_level_at_valence_band_top_eV": {"0": 0.89, "-1": 1.26}, "formation_energy_with_fermi_level_in_mid_gap_eV": 0.75, "growth_for_these_energies": {"favours_the_defect": "most", "chemical_potentials_from_elements_at_0_K_eV": {"Na": 0.0, "Ca": -0.66}, "in_equilibrium_with": ["elemental Na", "solid CaGe from the Materials Project"]}, "unpaired_electrons": {"0": 1, "-1": 0}}, "ground_state": {"method": "r²SCAN", "program": "our DFT code", "energy_above_hull_meV_per_atom": 0, "magnetic_order": "none"}, "notes_on_the_results": {"notes": ["Aligned by the mean electrostatic potential, HSE06's valence-band top lies 0.20 eV below r²SCAN's, and its conduction-band bottom 0.02 eV above r²SCAN's, whose gap is 0.81 eV with the supercell's settings. Unless it is said below, a deep level stays put while those edges move, so its depth changes by that edge's shift.", "At the level (0/−1) the hole is localised on and around one Ge (one with 7 Ca and 1 Na neighbours). Its energy is taken from the orbital that it empties, in the distorted cell with that orbital filled, since r²SCAN would spread it out, and moves with the valence-band top from r²SCAN to HSE06. In our tests holes that spread this far over their neighbours came out 0.2 to 0.3 eV too deep in a cell of the usual size. It isn't known whether the defect can turn positive, since no starting structure put a second hole into the first one's distortion.", "At a charge of −1, it has 4 Ge at 3.20 Å and 6 Ca at 3.48 Å, where Ca had 4 Ge at 3.11 Å and 6 Ca at 3.59 Å. At a charge of 0 the defect has the localised hole. 27% of its orbital is on one Ge, with 35% in all on three more Ge, up to 7.1 Å away. The first Ge's 7 bonds to Ca, of 3.07 Å, lengthen by 0.03 Å, and its bond to Na, of 3.19 Å, lengthens by 0.02 Å.", "The following capture's numbers are only for information, and aren't settled, since the carrier is loosely trapped, and in GaN such a one's emission came out 0.8 eV too low. At a charge of 0 the defect can capture an electron from the conduction-band bottom, which frees 0.66 eV. The atoms then move, by 0.9 amu^½ Å in mass-weighted distance, and give 0.10 eV to phonons, so the emission peaks at 0.56 eV. Of that relaxation, 0.06 eV is the correction for the cell's size, mostly for the ions' polarisation beyond it. The motion and its forces are only those within the cell. They relax too little within the cell for the phonons' energy to be told from noise, but by a classical estimate the band is 0.17 eV wide at half its height at 300 K. As it came, that energy is 25 meV, for a Huang–Rhys factor of 4.0, which is only for information. The two states' parabolas cross 0.75 eV up, which is the classical barrier to capture without light. Any error in HSE06's gap passes into these energies.", "Whether the perfect crystal traps a hole as deeply isn't known.", "The remaining notes are on the crystal's structure and ground state.", "At its size, the gap in r²SCAN is typically 20 to 40% too narrow, by our tests, and can be under half the real one."]}, "run_times": {"this_property": ["Our DFT code, r²SCAN single point (3 atoms, 5×5×5 k-mesh): 4 s on 4 vCPUs (Intel Xeon).", "Our DFT code, HSE06 single point with band energies (3 atoms, 6×6×6 k-mesh, bands at 2 k-points): 12 s on 16 vCPUs (Intel Xeon).", "Our DFT code, r²SCAN single point with band energies (3 atoms, 6×6×6 k-mesh, bands at 4 k-points): 5 s on 4 vCPUs (Intel Xeon).", "Our DFT code, r²SCAN DFPT Γ-point phonons, permittivity and Born charges with their ground state (3 atoms, 6×6×6 k-mesh, further k-points of its own for the field's response): 25 s on 4 vCPUs (Intel Xeon).", "pydefect, finite-size charge corrections, 10 runs: 1 to 2 s each on 4 vCPUs, summing to 19 s.", "Its runs, timed or not, include those on the perfect crystal, and any on an element, but not those behind its hull of competing phases."]}}